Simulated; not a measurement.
{"formula": "BaAu2GeTe4", "space_group": "I222", "property": "surface energy and work function", "of": {"face": "(0 1 1)", "terminations": ["Ba, with Te at 0.87 Å beneath it as cut", "Te, with Au at 1.13 Å beneath it as cut"]}, "method": {"name": "r²SCAN+rVV10 on a slab", "program": "dft", "known_error": "In our r²SCAN tests, work functions were 0.2 eV too low on average and up to 0.7 (37 faces of 16 crystals), and five elements' mean surface energies within 21% of measurement; compounds' are untested."}, "notes": ["The surface stress is rough: in our test on one face of a metal, it went from 0.8 to 1.9 N/m with the mesh and the thickness.", "The slab's two sides differ, so its energy and stress are their means, and any pair of numbers is in the order of the terminations.", "The slab is bare and stoichiometric. A learned potential (PET-OMat) chose its cut and starting positions, from which r²SCAN+rVV10 relaxed it, with its middle held. A reconstruction may have been missed, and no other thickness was tried.", "The values leave out spin–orbit coupling."], "caution": "Some of these results are doubtful; see the notes after them.", "values": {"mean_surface_energy_J_per_m2": 0.52, "work_function_eV": [2.81, 4.92], "mean_tensile_surface_stress_averaged_over_directions_N_per_m": 0.2, "outer_atoms_move_out_from_slab_middle_A": [{"Ba": -0.72}, {"Te": -0.26}]}, "structure": {"cell": {"a": 7.24, "b": 8.276, "c": 8.766}, "sites": [["Ba", "2a", 0, 0, 0], ["Au", "4j", 0, 0.5, 0.167], ["Ge", "2c", 0, 0, 0.5], ["Te", "8k", 0.2067, 0.1847, 0.6704]], "relaxed_in": "r²SCAN+rVV10", "starting_structure": "a calculated one from the Alexandria database", "slab": {"atoms": 24, "thickness_A": 18.1, "surface_cell": {"a": 7.03, "b": 7.03, "gamma": 118.0}}}, "ground_state": {"method": "r²SCAN+rVV10", "program": "dft", "energy_above_hull_meV_per_atom": 44, "magnetic_order": "none"}, "notes_on_the_results": {"notes": ["Relaxing forms new Au–Te bonds of 2.64 Å in place of severed ones.", "It moves Au atoms by up to 1.7 Å, so the values are of a face that has rearranged, and may no longer end as it was cut.", "The cut breaks 9.2 Ba–Te (3.59 to 3.68 Å) bonds per nm², besides 4.6 Au–Te (3.33 Å) contacts, for the two new faces together.", "Another cut of this face gives 0.43 J/m², as the mean of its two sides.", "The remaining notes are on the crystal's structure and ground state.", "The ground state's bands, in r²SCAN+rVV10, touch or overlap only slightly, and that functional can close a real gap."]}, "run_times": {"this_property": ["The learned potential PET-OMat, first guess at the structure, which DFT may not use (8 atoms): 9 s on 4 vCPUs (AMD EPYC).", "The learned potential PET-OMat, screening and relaxations of candidate slabs, 3 runs (at most 112 atoms): from 35 s (1 face) to 5.0 min (12 faces) on 16 vCPUs, summing to 6.7 min.", "r²SCAN+rVV10 relaxation in a fixed cell, 4 runs (cell with vacuum): from 30 s (24 atoms, 25 k-points, 4 steps) to 3.6 min (24 atoms, 36 k-points, 7 steps) on 16 vCPUs, summing to 7.7 min.", "r²SCAN+rVV10 single point, 8 runs: from 17 s (8 atoms, 704 k-points) to 3.9 min (16 atoms, 440 k-points) on 16 vCPUs, summing to 12 min.", "r²SCAN+rVV10 single point with band energies, 3 runs (cell with vacuum): from 47 s (24 atoms, 56 k-points, bands at 16 k-points) to 14 min (48 atoms, 40 k-points, bands at 17 k-points) on 16 vCPUs, summing to 16 min.", "Together these used 11 vCPU-hours.", "These runs were for 4 cuts of its faces together."]}}